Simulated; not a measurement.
{"formula": "BiSbO4", "space_group": "C2/c", "property": "the electronic and static permittivities, Born charges and optical vibrations at Γ", "method": {"name": "the dielectric response, starting from the crystal as relaxed in BLYP", "program": "our DFT code", "run_in": "BLYP", "as_run": ["Our DFT code calculated the response to a field and the vibrations at Γ by perturbation theory in BLYP, for the relaxed crystal. The k-mesh may be coarse for the vibrations. It wasn't refined further, since a small error in their forces would change the static permittivity by under 4%."], "by_quantity": ["birefringence: BLYP, of the electrons alone, at long wavelengths; in size", "refractive index: BLYP, of the electrons alone, at long wavelengths"], "in_general": "Perturbation theory gives the electronic permittivity and, except in most magnets, the Born charges. Where it can't take the ground state's functional, another stands in. Harmonic vibrations give the ions' part. Against measurements, r²SCAN's electronic permittivity was typically 5% off (HSE06's 2%), at worst 31% high or 66% low, and the top frequency 3%. Across 120 crystals, r²SCAN's static permittivity was typically 4% off below 20, and 21% above. Our DFT code gives the electrons' response and force constants. A repeat uses VASP. Our own scripts take slopes where runs give only forces or Berry phases, impose symmetry and sum rules, find the modes, and apply Gonze and Lee's formulas."}, "notes": ["Our DFT code calculated the response to a field and the vibrations at Γ by perturbation theory in BLYP, for the relaxed crystal. The k-mesh may be coarse for the vibrations. It wasn't refined further, since a small error in their forces would change the static permittivity by under 4%."], "structure": {"cell": {"a": 12.331, "b": 5.025, "c": 5.776, "beta": 101.74}, "sites": [["Bi", "4e", 0, 0.2275, 0.25], ["Sb", "4c", 0.25, 0.25, 0], ["O", "8f", 0.0965, 0.0932, 0.9571], ["O", "8f", 0.1883, 0.507, 0.7273]], "relaxed_in": "BLYP", "starting_structure": "a measured one from the Crystallography Open Database"}, "values": {"electronic_permittivity": 5.54, "static_permittivity": 20.1, "refractive_index": 2.354, "birefringence": 0.199, "lowest_optical_vibration_at_Γ_in_cm⁻¹": 57, "highest_vibration_at_Γ_without_the_longitudinal_shift_in_cm⁻¹": 678, "highest_vibration_at_Γ_with_the_longitudinal_shift_in_cm⁻¹": 678}, "notes_on_the_results": {"notes": ["Electronic permittivity ε∞, with the ions held: 5.18 along b, and from 5.33 to 6.12 in the plane of a and c, with a mean of 5.54. Well below the gap and above the vibrations, the mean gives a refractive index of 2.354, and the birefringence is 0.199.", "Born charges in e, as means over directions: Bi +4.35 (principal values +3.74, +3.99 and +5.33), Sb +5.35 (principal values +4.52, +5.56 and +5.98), O1 −2.49 (principal values −3.59, −2.71 and −1.18), O2 −2.36 (principal values −3.31, −2.37 and −1.41).", "Static permittivity, with the ions free and the cell held: 15.6 along b, and from 18.6 to 26.0 in the plane of a and c, with a mean of 20.1. Of the 14.5 that the ions add to the mean, 3.64 comes from the vibration at 152 cm⁻¹ (kinetic energy 43% O, 36% Bi and 22% Sb), 2.21 from that at 232 cm⁻¹ (79% O and 21% Sb) and 1.42 from that at 369 cm⁻¹ (58% O and 39% Sb). The lowest vibration that adds 0.1 or more is at 81 cm⁻¹ (44% Bi, 42% Sb and 14% O), and adds 0.93. The polar vibrations' mean frequency, weighted by what each adds and taken over inverse squares, is 178 cm⁻¹.", "Optical vibrations at Γ, without the longitudinal shift, run from 57 to 678 cm⁻¹, and number 33. The lowest one's kinetic energy is 100% Bi, and the highest one's 100% O. With the field that a long polar wave brings, the polar vibrations reach 654 cm⁻¹ at most, so the highest frequency is still the 678 of one that isn't polar."]}, "run_times": {"this_calculation": ["Our DFT code, BLYP DFPT Γ-point phonons, permittivity and Born charges with their ground state (12 atoms, 100 k-points, 100-point k-mesh for the density and further k-points of its own for the field's response): 25 s on 16 vCPUs (AMD EPYC)."]}}